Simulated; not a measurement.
{"formula": "Sr3Ni2P3", "space_group": "Cmcm", "property": "relaxed structure and formation energy", "method": {"name": "r²SCAN", "program": "dft", "known_error": "On compounds other than oxides and halides in our tests, it missed measured formation enthalpies by 0.06 eV per atom and volumes by 1.6% on average. Its competing phases and elements may have used any of our builds. Put on one zero, their energies agreed within 0.13 meV per atom in nine of ten, but about one magnetic run in fifty ended in another state."}, "notes": ["A learned potential took the relaxation's first steps, and DFT finished it. No distortion of lower symmetry was looked for, except any that an order of spins or orbitals brings, so the crystal may be unstable against one.", "The hull is built from a list of measured and predicted phases of these elements, in the same method. Most of those were relaxed by a learned potential and then loosely by DFT, which in a few left the potential's cell as it was.", "In our tests the cohesive energies of 22 transition metals missed by 0.4 eV per atom on average, and a compound carries its elements' errors in proportion.", "The states at the Fermi level are averaged over about 0.1 eV.", "A label such as Sr1 counts that element's sites, in the structure's order.", "The formation energy is relative to fcc Sr (ferromagnetic in r²SCAN, unlike the real metal; the moments lower that metal by about 8 meV per Sr atom), ferromagnetic fcc Ni and black P (measured enthalpies usually start from red P or else from white P, which lies higher).", "Our list of phases has no other structure of this formula, so none was compared."], "values": {"formation_energy_eV_per_atom": -0.938, "energy_above_hull_meV_per_atom": 129, "cohesive_energy_eV_per_atom": 4.04, "band_gap_eV": 0.0, "states_at_fermi_level_per_eV_per_atom": 0.29, "unenhanced_sommerfeld_coefficient_mJ_per_K2_per_mol_of_atoms": 0.69, "density_g_per_cm3": 4.68, "volume_Å3_per_atom": 20.99, "magnetic_order": "none", "dimensions_of_bonding": 3, "is_polar": false, "nearest_neighbours_Å": {"Ni–P": 2.3, "Sr–P": 2.95}, "neighbours": {"Sr1": "5 P (2 at 2.95, 2 at 3.01 and 1 at 3.27 Å) and 4 Ni at 2.99 Å", "Sr2": "7 P at 3.04 to 3.31 Å and 4 Ni (3 at 3.14 and 1 at 3.24 Å)", "Ni": "3 P (2 at 2.30 and 1 at 2.35 Å) and 2 Sr at 2.99 Å [NiP₃ trigonal plane]", "P1": "2 Ni at 2.35 Å (115° apart) and 7 Sr (2 at 3.01, 1 at 3.27 and 4 at 3.31 Å)", "P2": "2 Ni at 2.30 Å, 1 P at 2.33 Å and 6 Sr at 2.95 to 3.26 Å"}, "shortest_distances_of_other_pairs_Å": {"Sr–Sr": 3.78, "Ni–Ni": 3.97}, "lowest_mixture_of_other_formulas": [{"formula": "SrNiP", "space_group": "Cmce", "share_of_atoms": 0.75, "formation_energy_eV_per_atom": -1.005, "structure_is_by_analogy": true}, {"formula": "SrP", "space_group": "P-62m", "share_of_atoms": 0.25, "formation_energy_eV_per_atom": -1.251, "structure_is_from": "the Materials Project"}], "energy_above_that_mixture_meV_per_atom": 129}, "structure": {"cell": {"a": 4.025, "b": 10.996, "c": 15.175}, "sites": [["Sr", "4c", 0, 0.0376, 0.25], ["Sr", "8f", 0, 0.3431, 0.0932], ["Ni", "8f", 0, 0.3735, 0.6192], ["P", "4c", 0, 0.7406, 0.25], ["P", "8f", 0, 0.0709, 0.0573]], "relaxed_in": "r²SCAN", "before_relaxation": {"source": "a calculated one from the Alexandria database", "space_group": "Cmcm", "cell": {"a": 4.045, "b": 11.052, "c": 15.234}, "sites": [["Sr", "4c", 0, 0.0387, 0.25], ["Sr", "8f", 0, 0.3421, 0.0939], ["Ni", "8f", 0, 0.3739, 0.618], ["P", "4c", 0, 0.7417, 0.25], ["P", "8f", 0, 0.0701, 0.0569]]}}, "notes_on_the_results": {"notes": ["Through its 5 P, Sr1 shares faces with 2 Sr, edges with 4 Sr and 4 Ni, and corners with 14 Sr (Sr–P–Sr 84 to 138°) and 2 Ni. Through its 7 P, Sr2 shares faces with 4 Sr, edges with 7 Sr and 4 Ni, and corners with 10 Sr and 6 Ni. Through its 3 P, Ni shares edges with 6 Sr, and corners with 7 Sr and 3 Ni (Ni–P–Ni 115 to 122°).", "No lower state came from starting with parallel spins.", "Its electrons could fill whole bands, but these overlap the next by at least 1.56 eV."]}, "run_times": {"relaxation_and_ground_state": ["The learned potential PET-OMat, first guess at the structure, which DFT may not use (16 atoms): 9 s on 4 vCPUs (AMD EPYC).", "r²SCAN single point, 2 runs (16 atoms): 11 s (120 k-points, light settings) and 24 s (24 k-points, spin-polarised) on 4 vCPUs (AMD EPYC).", "r²SCAN single point, 3 runs (16 atoms): from 8 s (120 k-points, spin-polarised, light settings) to 16 s (288 k-points) on 16 vCPUs (AMD EPYC), summing to 34 s.", "r²SCAN relaxation (16 atoms, 120 k-points, 5 steps): 15 s on 16 vCPUs (AMD EPYC).", "r²SCAN single point with band energies (16 atoms, 180 k-points, bands at 150 k-points): 24 s on 16 vCPUs (AMD EPYC).", "Together these used 22 vCPU-minutes."]}}